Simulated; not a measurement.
{"formula": "Na3Mg2F7", "space_group": "I4/mmm", "property": "spin–orbit splittings at the band edges", "method": {"name": "r²SCAN with spin–orbit coupling", "program": "dft", "known_error": "In our tests on 11 semiconductors with no atom heavier than tellurium, r²SCAN's split-off energies were typically 5% under the measured ones (in Carrier and Wei, arXiv:cond-mat/0403409), while its gaps are usually too narrow, and its spin splittings have had only one test against measurement (Sakano et al., arXiv:1205.3005)."}, "notes": ["The bands, and so the gap, were made self-consistent with spin–orbit coupling, with no atom moved.", "The crystal has an inversion, which with time reversal keeps every level twofold, so no band's spins are split.", "Coordinates of k are in the reciprocal axes of the conventional cell.", "The remaining notes are on the crystal's structure and ground state.", "The gap of a halide in r²SCAN is typically 25 to 35% too narrow, by our tests."], "values": {"r²SCAN_gap_without_the_coupling_eV": 6.92, "r²SCAN_gap_with_the_coupling_eV": 6.92, "valence_top_at": "zone-boundary point k = (0.5, 0.5, 0)", "conduction_bottom_at": "Γ", "valence_spin_splitting_meV": 0, "valence_spin_splitting_coefficient_α_eV_Å": 0, "conduction_spin_splitting_meV": 0, "conduction_spin_splitting_coefficient_α_eV_Å": 0}, "structure": {"cell": {"a": 3.869, "c": 19.412}, "sites": [["Na", "2a", 0, 0, 0], ["Na", "4e", 0, 0, 0.1867], ["Mg", "4e", 0, 0, 0.3989], ["F", "2b", 0, 0, 0.5], ["F", "4e", 0, 0, 0.2988], ["F", "8g", 0, 0.5, 0.0992]], "relaxed_in": "r²SCAN", "starting_structure": "a calculated one from the Alexandria database"}, "ground_state": {"method": "r²SCAN", "program": "dft", "energy_above_hull_meV_per_atom": 54, "magnetic_order": "none"}, "notes_on_the_results": {"notes": ["Without the coupling, neither edge is a threefold level that lies clear of the other bands, so no split-off energy is given."]}, "run_times": {"this_property": ["r²SCAN+SOC single point with band energies (12 atoms, 72 k-points, with a search for the band edges over many further k-points): 6 s on 16 vCPUs (Intel Xeon)."]}}